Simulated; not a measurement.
{"formula": "Sr2CaAu", "space_group": "Cmcm", "property": "Bader charges", "method": {"name": "r²SCAN, with Bader's analysis of the density", "program": "our DFT code", "known_error": "In our tests on over 100 crystals, our DFT code's and VASP's mean charges of an element differed by 0.01 e in the median, and by about 0.3 e at most, in perchlorates, where our DFT code's match a calculation with all the electrons."}, "notes": ["A Bader charge is not an oxidation state: in a salt it's usually smaller, and in an alloy it also counts how the atoms share the space.", "Our own script averages the atoms' charges, and gives any maximum of the density on a bond between two like atoms of a non-metal or metalloid to those atoms.", "Electrons between the atoms, as in an electride, count as an atom's unless the density has a maximum there.", "The values leave out spin–orbit coupling."], "structure": {"cell": {"a": 4.222, "b": 14.047, "c": 10.41}, "sites": [["Sr", "8f", 0, 0.1425, 0.0683], ["Ca", "4c", 0, 0.4122, 0.25], ["Au", "4c", 0, 0.76, 0.25]], "relaxed_in": "r²SCAN", "starting_structure": "a calculated one from the Alexandria database"}, "values": {"mean_charges_e": {"Sr": 1.07, "Ca": 0.49, "Au": -2.63}, "mean_basin_volumes_Å3": {"Sr": 28.6, "Ca": 37.7, "Au": 59.4}}, "ground_state": {"method": "r²SCAN", "program": "our DFT code", "energy_above_hull_meV_per_atom": 25, "magnetic_order": "none"}, "notes_on_the_results": {"notes": ["The remaining notes are on the crystal's structure and ground state.", "Another structure of this formula, one from Alexandria in space group Pnma, lies 15 meV per atom below the crystal."]}, "run_times": {"this_property": ["Our DFT code, r²SCAN single point with Bader charges (8 atoms, 288 k-points): 32 s on 4 vCPUs (AMD EPYC)."]}}